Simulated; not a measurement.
{"formula": "MgFe2RuC", "space_group": "P4/mmm", "property": "magnetic ground state among collinear orders", "method": {"name": "r²SCAN", "program": "dft", "known_error": "On metals of V to Ni other than oxides and halides in our tests, it told rightly whether a magnet has a net moment or is an antiferromagnet in 82 of 96, made strong magnets' net moments 14% too large on average, and gave moments to 13 of 22 that have no magnetic order. Its competing phases and elements may have used any of our builds. Put on one zero, their energies agreed within 0.13 meV per atom in nine of ten, but about one magnetic run in fifty ended in another state."}, "notes": ["The moments are spins alone, and a site's is that within a sphere whose radius is about 0.4 of its atom's shortest bond.", "r²SCAN puts the magnetic metals Cr, Fe and Co too low in energy beside many of their compounds, so one that has been made can seem unstable, most of all where that element is among its competing phases.", "Plain r²SCAN's moments in the antiferromagnetic metals that we tested were about right where the measured ones are large, but 1 to 2 μB too high where those are about 2 μB or less. Plain r²SCAN also gives moments, small or large, to many metals that have no magnetic order."], "caution": "Some of these results are doubtful; see the notes after them.", "structure": {"cell": {"a": 3.889, "c": 4.05}, "sites": [["Mg", "1a", 0, 0, 0], ["Fe", "2e", 0, 0.5, 0.5], ["Ru", "1c", 0.5, 0.5, 0], ["C", "1d", 0.5, 0.5, 0.5]], "relaxed_in": "r²SCAN", "starting_structure": "a calculated one from the Alexandria database"}, "values": {"magnetic_order": "antiferromagnetic", "kind_of_order_is_decided_in_this_method": true, "net_moment_μB_per_formula_unit": 0.0, "site_moments_μB": {"Fe": [2.37, -2.37]}, "list_of_orders": [{"order": "spins opposed in none of the Fe–Fe pairs at 2.73 Å, none of the other Fe–Fe pairs at 3.86 Å and all of the Fe–Fe pairs at 4.04 Å", "energy_meV_per_magnetic_atom": -12.0}, {"order": "the ground state's order (spins opposed in half of the Fe–Fe pairs at 2.73 Å, all of the other Fe–Fe pairs at 3.86 Å and none of the Fe–Fe pairs at 4.04 Å)", "energy_meV_per_magnetic_atom": -8.9}, {"order": "spins opposed in none of the Fe–Fe pairs at 2.73 Å, none of the other Fe–Fe pairs at 3.86 Å and half of the Fe–Fe pairs at 4.04 Å", "energy_meV_per_magnetic_atom": -5.6}, {"order": "parallel spins", "energy_meV_per_magnetic_atom": 0}, {"order": "spins opposed in all of the Fe–Fe pairs at 2.73 Å, none of the other Fe–Fe pairs at 3.86 Å and all of the Fe–Fe pairs at 4.04 Å", "energy_meV_per_magnetic_atom": 25}]}, "ground_state": {"method": "r²SCAN", "program": "dft", "energy_above_hull_meV_per_atom": 116}, "notes_on_the_results": {"notes": ["By their coarse meshes of k-points, the list's energies can be several meV off.", "Spins are opposed in half of the Fe–Fe pairs at 2.75 Å and in all at 3.89 Å. The spins form alternating (110) layers, 2.7 Å apart.", "This is the lowest state found from 15 collinear starts. The list's distances and energies, per Fe, are from rougher runs with fewer k-points, on the structure relaxed from parallel spins. With the two compared states relaxed and with the full k-points, this state lies 18.9 meV per Fe below parallel spins. The order that is lowest in the list ends 4.7 meV per Fe above this one. The list leaves out further states, from +13.7 up.", "In its magnetic order, a distortion strains the crystal by up to 1.3%, which is averaged out in the structure that is given."]}}